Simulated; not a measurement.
{"formula": "CaSeO4", "space_group": "I4_1/a", "property": "lattice thermal conductivity", "of": {"temperature_K": 300}, "method": {"name": "the phonons' Boltzmann equation with three-phonon, four-phonon and isotope scattering, and wave-like tunnelling between branches, on forces from r²SCAN", "program": "The DFT code, phono3py 4.13 and FourPhonon 1.3, with our own scripts for the force constants", "known_error": "In our test of r²SCAN near 300 K on 44 crystals that are bonded in three dimensions, it lay typically 13% above single crystals' measured values and 50% above polycrystals', and one in ten was off by a factor of 2."}, "notes": ["The crystal is taken as perfectly ordered, and any mixing of its elements on one kind of site, as in a solid solution, would usually lower the conductivity, and greatly if their masses differ widely.", "The conductivity is a mean over directions, for the perfect lattice as it is at 0 K, whether or not that survives to this temperature.", "The force constants were fitted to the forces in 118 randomly displaced supercells, with Born charges found by perturbation theory with r²SCAN.", "The strongest bonds set the cubic forces' share, which says little of a loosely held atom.", "The carriers' medians are weighted by the heat that each mode carries, and that of the free path needn't be the product of the other two. These medians follow whichever modes still carry the heat, so more scattering can raise them.", "Branches are counted from the lowest at each wavevector.", "The phonons' mesh has 810 wavevectors, and a listed mode's share of the heat is that of all its equivalent wavevectors together. The modes nearest Γ also stand for the longer waves that the mesh misses, so their shares, and those of the lowest frequencies, depend on the mesh.", "Tunnelling between branches is in the conductivity, and is left out of the shares of the heat and of the medians.", "The grains' walls are taken to scatter every phonon. The values by axis within one grain have the bulk crystal's tunnelling.", "Wavevectors q are in the reciprocal axes of the conventional cell.", "The remaining notes are on the crystal's structure and ground state.", "The gap in r²SCAN is typically 20 to 30% too narrow, by our tests."], "values": {"conductivity_W_per_m_K": 4.2, "conductivity_by_axis_W_per_m_K": {"a": 4.6, "b": 4.6, "c": 3.4}, "isotopically_pure_conductivity_W_per_m_K": 4.3, "conductivity_in_100_nm_grains_W_per_m_K": 3.5, "conductivity_by_axis_within_one_100_nm_grain_W_per_m_K": {"a": 3.8, "b": 3.8, "c": 2.9}, "frequency_below_which_heat_is_carried_in_100_nm_grains_cm-1": {"50%": 96, "90%": 210}, "percent_of_heat_by_the_lowest_three_branches_in_100_nm_grains": 66, "lattice_thermal_diffusivity_mm2_per_s": 1.7, "isochoric_heat_capacity_MJ_per_m3_K": 2.45, "heat_carriers": {"median_free_path_nm": 12, "median_speed_km_per_s": 3.0, "median_lifetime_ps": 3.8, "percent_of_heat_capacity_that_carries_half_the_heat": 2.0}, "frequency_below_which_heat_is_carried_cm-1": {"50%": 88, "90%": 194}, "percent_of_heat_by_frequency_cm-1": {"0 to 50": 25, "50 to 100": 36, "100 to 150": 22, "150 to 200": 9, "200 to 250": 4, "250 to 300": 1, "over 300": 4}, "percent_of_heat_by_branch": {"1": 23, "2": 22, "3": 26, "4": 4, "5": 5, "6": 4, "7 to 36": 15}, "modes_that_carry_the_most_heat": [{"branch": 3, "at": "q = (1/9, 0, 0)", "equivalent_wavevectors": 4, "frequency_cm-1": 46, "speed_km_per_s": 6.3, "lifetime_ps": 15, "percent_of_heat": 4.4}, {"branch": 3, "at": "q = (1/9, 0, 1/5)", "equivalent_wavevectors": 8, "frequency_cm-1": 55, "speed_km_per_s": 5.8, "lifetime_ps": 8.3, "percent_of_heat": 3.2}, {"branch": 2, "at": "q = (1/9, 0, 0)", "equivalent_wavevectors": 4, "frequency_cm-1": 25, "speed_km_per_s": 4.2, "lifetime_ps": 19, "percent_of_heat": 2.5}, {"branch": 1, "at": "q = (1/9, 1/9, 0)", "equivalent_wavevectors": 4, "frequency_cm-1": 33, "speed_km_per_s": 4.0, "lifetime_ps": 23, "percent_of_heat": 2.2}, {"branch": 2, "at": "q = (1/9, 0, 1/5)", "equivalent_wavevectors": 8, "frequency_cm-1": 33, "speed_km_per_s": 3.7, "lifetime_ps": 12, "percent_of_heat": 1.9}, {"branch": 1, "at": "q = (1/9, 0, 1/5)", "equivalent_wavevectors": 8, "frequency_cm-1": 28, "speed_km_per_s": 3.0, "lifetime_ps": 18, "percent_of_heat": 1.8}, {"branch": 3, "at": "q = (0, 0, 1/5)", "equivalent_wavevectors": 2, "frequency_cm-1": 31, "speed_km_per_s": 5.4, "lifetime_ps": 22, "percent_of_heat": 1.6}, {"branch": 3, "at": "q = (1/9, 1/9, 1/5)", "equivalent_wavevectors": 8, "frequency_cm-1": 71, "speed_km_per_s": 5.7, "lifetime_ps": 4.9, "percent_of_heat": 1.6}], "heat_capacity_weighted_anharmonic_linewidth_percent_of_frequency": 1.7, "cubic_forces_at_classical_thermal_displacements_percent_of_harmonic": 15, "four_phonon_percent_of_heat_carrying_phonons_scattering": 5, "tunnelling_percent_of_conductivity": 7}, "structure": {"origin_choice": 2, "cell": {"a": 5.055, "c": 11.631}, "sites": [["Ca", "4a", 0, 0.25, 0.125], ["Se", "4b", 0, 0.25, 0.625], ["O", "16f", 0.1319, 0.009, 0.7014]], "relaxed_in": "r²SCAN", "starting_structure": "a calculated one from the Materials Project"}, "ground_state": {"method": "r²SCAN", "program": "dft", "energy_above_hull_meV_per_atom": 0, "magnetic_order": "none"}, "notes_on_the_results": {"notes": ["The conductivity would be 5% higher without four-phonon scattering, and 1% lower in the relaxation-time approximation.", "Our own correction for the longest sound waves, which phono3py's mesh samples poorly, gives 9% of the conductivity.", "Tunnelling isn't calculated again for the mean values without four-phonon scattering, with one isotope of each element and in grains, but is held at 0.31 W/(m K).", "By the fitted force constants, the lowest optical mode at Γ is 149 cm⁻¹, moving the atoms mostly perpendicular to c, with 41% of its kinetic energy on Se, 31% on O and 28% on Ca; and the lowest mode of the waves that double the cell, at the zone-boundary point q = (0, 0, 1), is 80 cm⁻¹, moving the atoms mostly perpendicular to c, with 38% of its kinetic energy on Se, 36% on O and 25% on Ca.", "A separate calculation of its harmonic spectrum, by frozen waves, found no imaginary mode at its own wavevectors."]}, "run_times": {"this_property": ["Drawing of randomly displaced supercells: 2 s on 4 vCPUs (AMD EPYC).", "r²SCAN single point, 44 runs: from 7 s (60 atoms, 6 k-points) to 22 s (60 atoms, 12 k-points) on 16 vCPUs (AMD EPYC), summing to 8.9 min.", "r²SCAN single point, 78 runs: from 11 s (36 atoms, 2×2×2 k-mesh) to 33 s (48 atoms, 2×2×2 k-mesh) on 4 vCPUs (AMD EPYC), summing to 26 min.", "r²SCAN DFPT permittivity and Born charges with their ground state (12 atoms, 75 k-points, further k-points of its own for the field's response): 11 s on 16 vCPUs (AMD EPYC).", "phono3py and FourPhonon, phonon Boltzmann transport with three-phonon scattering and randomly sampled four-phonon processes, after a fit of force constants to given forces (12 atoms, 810 three-phonon q-points): 3.8 min on 16 vCPUs (AMD EPYC).", "Together these used 5.2 vCPU-hours."]}}